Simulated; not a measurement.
{"material": "amorphous SiO₂/largely crystalline HfO₂ with an oxide layer of 75% Zr and 25% Hg", "family": "dipole layers between amorphous silica and largely crystalline hafnia", "design": {"dopant": "Zr", "codopant": "Hg", "share": 25}, "added_cations_1e14_per_cm2": {"Hg": 1.81, "Zr": 5.44}, "method": "Learned potentials made this structure. NEP89 quenched the two films, and PET-MAD relaxed them, and then, with every mass set to 25 u, melted the middle of the stack at 5000 K, held it at 3200 K for 4.5 ps, cooled it to 1400 K in 9 ps and then to 100 K, and relaxed it. r²SCAN at 500 eV (PAW, Γ point, dipole correction) then relaxed it for up to 12 steps, towards 0.12 eV/Å. Atoms tagged 0 stayed where the potentials put them, and those tagged 2 moved as one body. The undoped stacks' and crystalline oxides' values were calculated beforehand in the DFT code, with the same PAW files. A threshold shift is the vacuum step of a blank, which is the same stack with a layer of HfO₂, less this stack's.", "check_against_measurements": "This method missed its check: for six elements, differences between mean shifts were 0.32 V off, where 0.25 was allowed and predicting no change gives 0.44. That supports a large change's direction, and not its size. The other quantities are unchecked. No measured shift was compared for Hg. No measured shift was compared for Zr.", "limits": "There is no silicon channel, gate metal or fixed charge, and the layer was put at the interface by hand. The potentials have no explicit long-range electrostatics. PET-MAD's energies favour large dipoles more than r²SCAN's do, so it probably exaggerates differences between layers. The slab's free faces can set its gap. The melt's height is fixed by an assumed volume for each oxide, which the added thickness mostly repeats.", "note": "This is one small glass. Its step scatters from glass to glass by 0.6 to 1.2 V, depending on the layer, so only the mean of many is a prediction. A state's shares are as the DFT code divides it among the atoms, and another division would give other shares.", "zero_of_the_shifts": "The blank only adds HfO₂ to HfO₂, which should shift nothing, yet its vacuum step lies 0.26 ± 0.05 V from that of the stack with no layer, for an unknown cause. So the zero of these shifts is unsure by about that much, and those from the blank were mostly more negative than the measured ones.", "threshold_shift_of_all_cells_V": {"mean": -0.465, "standard_error": 0.078, "cells": 104, "mean_from_the_stack_with_no_layer": -0.166}, "r2SCAN": {"vacuum_step_hafnia_less_silica_eV": -1.626, "slab_gap_eV": 3.282, "highest_filled_state_shares": {"Si": 0.01, "O": 0.84, "Hf": 0.02, "Zr": 0.02, "Hg": 0.11}, "lowest_empty_state_shares": {"Si": 0.02, "O": 0.47, "Hf": 0.03, "Zr": 0.08, "Hg": 0.41}, "threshold_shift_V": 0.207, "largest_force_left_eV_per_angstrom": 0.084, "dopants": {"Hg": {"effective_coordination_number": 2.61, "oxygen_bond_angstrom": 2.101, "share_of_its_oxygens_on_Si": 0.5, "share_of_its_oxygens_on_Hf": 0.33}, "Zr": {"effective_coordination_number": 4.87, "oxygen_bond_angstrom": 2.068, "share_of_its_oxygens_on_Si": 0.48, "share_of_its_oxygens_on_Hf": 0.4}}, "Si_O_Si_bridges": 41, "oxygens_on_one_Si": 14, "O_O_bonds": 0}, "structure_from_the_learned_potentials": {"cell_angstrom": [10.5, 10.5, 29.0], "elements": "Si O O Si Si Si Si O O Si Si O Si O O O O O O Si O O Si O O O O Si O Si O Si O O O O O O Si O O O Si O Si O Si Si O Si O Si Si O O Si O O O O O O O Si O Si O O O O O O O O O Hf Hf Hf O O O Hf O Hf O Hf O Hf Hf Hf O O O Hf O O Hf Hf O O Hf Hf O O O Hf O O Hf O O Hf O O O O O Hf Hf O O Hf O O Hf O O Hf Hf O O O O O O O O O O O Hf O O O Zr Hg O Zr O O O O Hg O Zr O O O O Zr Zr O O O O Zr", "tags": "0001100000110101011101100110010111110111010011111000110111100100101010101212122222122221221121121121212111221112112121221122122221112112112111221111111111111111111111", "positions_angstrom": [[0.76, 0.581, 5.777], [4.452, 4.374, 7.942], [8.65, 3.185, 6.666], [2.062, 3.938, 14.376], [8.977, 4.402, 10.398], [4.683, 7.5, 6.476], [5.706, 1.906, 5.869], [0.191, 9.733, 6.483], [2.17, 0.05, 5.124], [8.631, 1.666, 6.076], [8.168, 7.291, 10.498], [4.485, 7.953, 10.331], [9.533, 9.768, 7.626], [7.1, 3.195, 18.295], [4.379, 6.017, 5.863], [1.441, 7.38, 12.134], [1.183, 1.844, 6.702], [1.269, 1.499, 9.945], [8.403, 5.776, 11.084], [8.998, 2.455, 11.663], [5.341, 3.475, 5.604], [5.67, 10.041, 9.208], [9.62, 6.41, 15.421], [3.704, 10.429, 7.379], [3.813, 7.754, 7.832], [2.776, 1.483, 11.972], [9.727, 7.811, 10.52], [9.352, 4.511, 7.269], [2.787, 3.875, 5.966], [1.587, 6.688, 13.591], [4.206, 8.718, 5.486], [5.354, 10.098, 15.792], [10.238, 10.035, 9.035], [5.143, 8.657, 16.514], [5.779, 1.975, 13.404], [7.871, 3.206, 10.697], [7.197, 1.58, 5.326], [7.084, 8.412, 11.035], [3.255, 4.331, 9.09], [10.319, 5.337, 16.508], [8.646, 0.603, 7.319], [3.288, 3.55, 10.51], [1.56, 3.396, 6.913], [2.054, 3.38, 8.458], [3.301, 7.441, 9.337], [2.019, 5.136, 13.296], [0.788, 8.205, 10.911], [2.72, 2.007, 10.463], [1.841, 8.091, 9.664], [7.62, 7.162, 7.625], [9.89, 1.242, 5.083], [4.726, 0.668, 8.409], [5.616, 9.119, 10.589], [0.594, 3.31, 14.622], [8.622, 8.436, 7.622], [0.188, 0.376, 10.333], [7.342, 6.857, 9.152], [3.877, 1.335, 9.562], [3.23, 2.778, 14.379], [9.582, 4.357, 8.866], [0.354, 4.46, 6.634], [0.777, 9.764, 11.359], [4.675, 0.869, 5.149], [4.265, 4.461, 6.318], [9.398, 1.044, 11.006], [3.661, 10.243, 5.754], [2.993, 5.861, 9.469], [8.454, 5.859, 7.04], [2.594, 7.335, 14.693], [5.608, 1.663, 7.486], [10.091, 3.682, 11.391], [6.298, 7.531, 6.738], [2.205, 5.064, 20.04], [6.53, 1.493, 23.914], [1.968, 10.16, 18.361], [5.092, 1.492, 22.389], [5.972, 1.428, 18.57], [10.347, 4.987, 22.384], [6.204, 10.24, 22.102], [8.975, 4.986, 23.853], [3.678, 6.747, 21.909], [10.342, 1.491, 22.386], [5.022, 6.397, 14.43], [5.089, 8.493, 22.394], [3.676, 10.245, 21.906], [7.677, 10.24, 23.486], [8.936, 3.231, 21.901], [3.342, 6.738, 19.792], [7.68, 6.739, 23.487], [7.68, 3.236, 23.484], [0.406, 8.877, 16.455], [2.273, 1.535, 19.952], [3.719, 8.497, 23.866], [0.724, 5.123, 18.453], [7.517, 1.361, 19.923], [8.93, 6.741, 21.902], [3.364, 10.21, 19.863], [8.669, 10.194, 19.798], [1.278, 8.492, 23.914], [10.051, 4.834, 20.109], [2.427, 6.741, 23.491], [8.643, 3.17, 19.723], [6.213, 3.24, 22.093], [10.076, 1.542, 20.165], [9.918, 10.327, 18.193], [3.307, 3.298, 19.876], [0.964, 3.239, 22.094], [6.536, 4.987, 23.914], [0.952, 1.475, 18.401], [1.968, 6.761, 18.088], [4.568, 6.785, 18.158], [2.429, 3.239, 23.488], [4.547, 2.932, 18.308], [7.579, 3.125, 15.675], [0.956, 6.741, 22.1], [4.804, 8.36, 20.246], [0.954, 10.242, 22.1], [8.498, 6.684, 19.816], [2.425, 10.242, 23.49], [8.971, 8.491, 23.857], [7.5, 8.488, 19.959], [5.948, 8.401, 18.509], [3.72, 1.492, 23.863], [3.685, 3.238, 21.905], [5.988, 4.918, 18.461], [6.205, 6.742, 22.103], [1.283, 4.989, 23.914], [10.341, 8.492, 22.386], [5.096, 4.989, 22.39], [7.53, 4.914, 20.029], [8.691, 7.66, 15.846], [10.094, 8.657, 20.258], [8.926, 10.242, 21.9], [4.78, 4.956, 20.136], [4.813, 1.523, 20.305], [6.531, 8.49, 23.917], [2.009, 3.437, 18.185], [4.842, 10.199, 18.559], [1.278, 1.495, 23.915], [9.187, 0.987, 15.652], [0.79, 8.471, 18.558], [7.383, 9.999, 17.9], [3.724, 4.99, 23.859], [8.97, 1.486, 23.859], [4.277, 0.871, 13.028], [6.818, 5.676, 14.524], [2.261, 8.421, 20.063], [8.891, 9.69, 16.411], [7.085, 6.636, 18.231], [0.122, 6.848, 14.25], [8.646, 2.212, 13.191], [8.735, 5.179, 14.735], [2.119, 9.685, 15.624], [2.053, 1.53, 16.628], [3.942, 6.416, 16.029], [5.316, 1.147, 16.458], [9.927, 3.096, 17.937], [9.949, 6.853, 18.49], [6.857, 10.1, 15.107], [3.494, 2.896, 16.496], [9.536, 3.397, 15.844], [5.137, 10.043, 11.822], [4.046, 10.212, 14.74], [2.571, 4.692, 15.804], [5.004, 4.738, 16.648], [7.351, 1.585, 14.543]]}, "structure_after_r2SCAN": {"cell_angstrom": [10.5, 10.5, 29.0], "elements": "Si O O Si Si Si Si O O Si Si O Si O O O O O O Si O O Si O O O O Si O Si O Si O O O O O O Si O O O Si O Si O Si Si O Si O Si Si O O Si O O O O O O O Si O Si O O O O O O O O O Hf Hf Hf O O O Hf O Hf O Hf O Hf Hf Hf O O O Hf O O Hf Hf O O Hf Hf O O O Hf O O Hf O O Hf O O O O O Hf Hf O O Hf O O Hf O O Hf Hf O O O O O O O O O O O Hf O O O Zr Hg O Zr O O O O Hg O Zr O O O O Zr Zr O O O O Zr", "tags": "0001100000110101011101100110010111110111010011111000110111100100101010101212122222122221221121121121212111221112112121221122122221112112112111221111111111111111111111", "positions_angstrom": [[0.76, 0.581, 5.777], [4.452, 4.374, 7.942], [8.65, 3.185, 6.666], [2.023, 3.737, 14.379], [8.953, 4.352, 10.39], [4.683, 7.5, 6.476], [5.706, 1.906, 5.869], [0.191, 9.733, 6.483], [2.17, 0.05, 5.124], [8.631, 1.666, 6.076], [8.162, 7.255, 10.501], [4.509, 7.927, 10.321], [9.533, 9.768, 7.626], [7.056, 2.89, 18.321], [4.379, 6.017, 5.863], [1.41, 7.286, 12.189], [1.183, 1.844, 6.702], [1.274, 1.464, 9.977], [8.372, 5.727, 11.067], [8.959, 2.391, 11.65], [5.341, 3.475, 5.604], [5.673, 10.041, 9.21], [9.605, 6.162, 15.451], [3.704, 10.429, 7.379], [3.813, 7.754, 7.832], [2.789, 1.448, 11.986], [9.731, 7.749, 10.538], [9.352, 4.511, 7.269], [2.787, 3.875, 5.966], [1.57, 6.51, 13.611], [4.206, 8.718, 5.486], [5.35, 9.826, 15.784], [10.25, 10.002, 9.033], [5.136, 8.384, 16.513], [5.745, 1.808, 13.51], [7.851, 3.144, 10.662], [7.197, 1.58, 5.326], [7.095, 8.401, 11.026], [3.264, 4.31, 9.098], [10.294, 5.084, 16.537], [8.646, 0.603, 7.319], [3.296, 3.522, 10.512], [1.56, 3.396, 6.913], [2.054, 3.38, 8.458], [3.318, 7.418, 9.34], [1.993, 4.951, 13.307], [0.792, 8.131, 10.948], [2.729, 1.979, 10.483], [1.858, 8.045, 9.71], [7.62, 7.162, 7.625], [9.89, 1.242, 5.083], [4.726, 0.668, 8.409], [5.624, 9.106, 10.58], [0.567, 3.082, 14.604], [8.622, 8.436, 7.622], [0.199, 0.326, 10.342], [7.339, 6.846, 9.148], [3.864, 1.314, 9.558], [3.187, 2.564, 14.417], [9.582, 4.357, 8.866], [0.354, 4.46, 6.634], [0.763, 9.699, 11.376], [4.675, 0.869, 5.149], [4.265, 4.461, 6.318], [9.399, 0.991, 10.998], [3.661, 10.243, 5.754], [3.016, 5.839, 9.485], [8.454, 5.859, 7.04], [2.585, 7.12, 14.731], [5.608, 1.663, 7.486], [10.044, 3.63, 11.407], [6.298, 7.531, 6.738], [2.144, 4.773, 20.078], [6.453, 1.174, 23.946], [1.928, 9.87, 18.388], [5.014, 1.173, 22.42], [5.921, 1.122, 18.595], [10.27, 4.668, 22.416], [6.127, 9.922, 22.133], [8.897, 4.667, 23.884], [3.601, 6.428, 21.941], [10.265, 1.172, 22.417], [4.973, 6.04, 14.458], [5.012, 8.174, 22.426], [3.599, 9.926, 21.938], [7.6, 9.921, 23.518], [8.859, 2.913, 21.933], [3.294, 6.447, 19.818], [7.603, 6.421, 23.518], [7.603, 2.918, 23.516], [0.395, 8.612, 16.5], [2.208, 1.248, 19.97], [3.641, 8.178, 23.898], [0.679, 4.836, 18.504], [7.456, 1.054, 19.956], [8.853, 6.423, 21.934], [3.314, 9.922, 19.892], [8.618, 9.895, 19.821], [1.201, 8.173, 23.945], [9.988, 4.523, 20.153], [2.35, 6.423, 23.523], [8.59, 2.861, 19.749], [6.136, 2.921, 22.125], [10.014, 1.236, 20.198], [9.874, 10.066, 18.217], [3.252, 3.003, 19.906], [0.886, 2.92, 22.125], [6.458, 4.669, 23.946], [0.906, 1.182, 18.423], [1.925, 6.472, 18.126], [4.529, 6.502, 18.177], [2.352, 2.92, 23.519], [4.499, 2.617, 18.341], [7.576, 2.879, 15.698], [0.879, 6.422, 22.132], [4.755, 8.038, 20.277], [0.877, 9.924, 22.132], [8.439, 6.378, 19.848], [2.348, 9.924, 23.522], [8.893, 8.173, 23.888], [7.442, 8.185, 19.984], [5.91, 8.101, 18.531], [3.643, 1.173, 23.894], [3.608, 2.919, 21.937], [5.944, 4.611, 18.494], [6.128, 6.424, 22.134], [1.206, 4.67, 23.945], [10.264, 8.173, 22.418], [5.019, 4.67, 22.421], [7.468, 4.604, 20.063], [8.672, 7.407, 15.887], [10.035, 8.367, 20.28], [8.849, 9.923, 21.931], [4.722, 4.648, 20.161], [4.741, 1.208, 20.335], [6.453, 8.172, 23.948], [1.982, 3.169, 18.199], [4.802, 9.884, 18.601], [1.2, 1.176, 23.947], [9.174, 0.742, 15.653], [0.752, 8.172, 18.589], [7.362, 9.696, 17.925], [3.646, 4.672, 23.89], [8.893, 1.168, 23.891], [4.223, 0.751, 13.092], [6.796, 5.376, 14.551], [2.208, 8.128, 20.094], [8.883, 9.441, 16.427], [7.047, 6.32, 18.261], [0.108, 6.619, 14.286], [8.576, 2.1, 13.168], [8.732, 4.933, 14.753], [2.113, 9.476, 15.682], [2.017, 1.26, 16.653], [3.918, 6.167, 16.049], [5.319, 0.841, 16.506], [9.895, 2.825, 17.968], [9.911, 6.549, 18.549], [6.852, 9.85, 15.098], [3.436, 2.682, 16.538], [9.53, 3.159, 15.86], [5.127, 9.999, 11.831], [4.041, 9.978, 14.74], [2.51, 4.466, 15.82], [4.92, 4.437, 16.696], [7.357, 1.353, 14.542]]}, "run_times": ["melt and quench of 2 cells with the learned potential PET-MAD, 64 runs (166 atoms): 2,075 to 6,027 s each on 4 vCPUs (AMD EPYC, Intel Xeon).", "r²SCAN relaxation, 120 runs (166 atoms): 161 to 1,134 s each on 16 vCPUs (AMD EPYC, Intel Xeon).", "HSE06 single point, 3 runs (166 atoms): 475 to 554 s each on 16 vCPUs (AMD EPYC)."]}